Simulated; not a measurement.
{"film": "amorphous InGaZnO₄", "defect": "one Cl in place of an O", "series": "Cl atoms in place of O in amorphous InGaZnO₄, from site to site", "method": "Plane-wave PAW DFT in our DFT code, at the one k-point (¼, ¼, ¼) and at the film's own fixed lattice. r²SCAN found the structures, with the middle of a smooth cutoff at 330 eV in the searches and then at 540 eV. HSE06, DD-PBE0 and HISS are single points at those structures, at 510 eV. DD-PBE0 has 1/ε∞ = 0.276 of exact exchange, by the film's calculated ε∞, and HISS is a double range-separated hybrid. An even number of electrons was relaxed without spin, and then tested for a lower magnetic state in r²SCAN, but not in the hybrids. \"HSE06, relaxed\" is no single point, but has each structure converged again in HSE06. At each charge DFT relaxed starting structures about the site. Where a first round of those gave a form of the wanted sort, with an even number of electrons, a learned potential proposed more. The lowest form of that sort was taken, which needn't be the lowest in the cell. Where hops were searched, it then settled, step by step, into any lower minimum that it reaches with its charge kept, either over less than 0.2 eV or, if that minimum is no hop away, by a way no higher than its lowest hop. The film wasn't annealed about it. At +1 it's the ion Cl⁻ at the chosen O's site, or within 2.5 Å of it. At −1, r²SCAN searched for a form that traps two further electrons on metals, of which one lies within 4.2 Å of that site or of the ion. Where there is none, or the level (+1/−1) lies over the conduction edge, it's a shallow donor as far as this search shows, and any such trap is at most metastable. Its starts had the ion at or beside its site, so that form and level are for an ion that has had no time to diffuse away. Parting into a neutral vacancy and a distant ion is often lower, and is estimated apart, where both were calculated. That adds the vacancy's formation energy to that of the added ion that is its cell's lowest in r²SCAN, with no interaction or barrier. Charge 0 wasn't searched, since all three traps of one electron that we tested gave it to the band in a larger cell. A formation energy has the Fermi level at the same method's conduction edge, counts Cl from ½Cl₂ and O from ½O₂ at rest, and has Kumagai and Oba's correction for a charge's images. A level (q/q′) is the Fermi level at which those charges' lowest forms tie. Unless they say otherwise, levels are counted from the same method's conduction edge in the perfect cell, with its atoms at rest, so a positive one is in the band. The valence edge is that cell's highest filled level, and a level under it means that the holes would rather be in the band. Two charges' forms may lie at different places, and what is calculated from both then includes the energy of that move. The edges are from a 2×2×2 mesh through Γ. Electrons that spread over more than a quarter of the atoms are the band's, and give no value. Atoms' charges and spins, lengths and harmonic wavenumbers are r²SCAN's, the last with all but the defect's own atoms held. A free energy adds the ideal gases, those atoms' modes and an O₂'s spin states, less the chosen O's three modes for each O of the film that those atoms include or replace, and no other change in the film's vibrations or edges. To see whether the glass itself had relaxed, each of r²SCAN's forms was undone and relaxed, which can miss a gain. A form one hop away wasn't, and may include one. It's the end of a hop that was recorded, and others may end lower. In, Ga and Zn count as bonded to O, F or N within 2.65, 2.35 and 2.5 Å, and to Cl within 0.35 more. Two anions are bonded within 2.1 Å, or 2.3 with Cl. A metal's count of O leaves out an added O₂. Its bond to O is broken or made if it passes that length by 0.15 Å on both sides. Coordinates are in Å from the middle of the defect's anions, or from the O that has most of a lone hole, as are a form's distances to the chosen site and to other forms. The film's change leaves out any atom that is added or taken out, with its bonds.", "film's_making": "The film is modelled by 8 cubic, periodic and stoichiometric cells of 168 atoms, with no surface and no hydrogen of their own. A learned potential cooled each from a melt, at 10 K/ps from 1,900 to 700 K, at no pressure. r²SCAN relaxed the cells to zero pressure, though a cube keeps a shear stress of about 1 GPa, and aged them: it put a vacancy (neutral, and +2) or a proton at each O, or a hydride beside each metal atom, relaxed, undid that and relaxed again, and kept any form that was over 0.04 eV lower with no O–O or metal–metal bond. A wider search can still find lower ones. A sputtered or ALD film isn't made so, and its structure may differ.", "known_errors": "At 30 sites of ten such defects in three compositions, r²SCAN's search was repeated with up to twice the starts and other random shakes. Of their 55 forms, 51 kept their energy within 0.05 eV. The other four differed by 0.3 to 0.5 eV (20 to 35% of r²SCAN's mean gap), two each way, so a search can miss a lower form. The two that fell were among the five traps beside F or Cl, so the level (+1/−1) may well be too high, there by 0.15 eV. In cells four times as large, relaxed again in r²SCAN at the lower cutoff and with no new search, 55 formation energies moved by 0.13 eV, and 39 levels by 0.12 (root mean squares; both about 9% of that gap). Those of charged added O, of two holes and of two trapped electrons moved by up to 0.5. At the same structures, 16 r²SCAN levels differed in VASP by 0.04 eV, and 47 formation energies by 0.08 (root mean squares; 3 and 6% of that gap). At 15 sites this defect's formation energy at +1 was higher there, by 0.13 eV (9%) on average, for a reason that we haven't traced. From each method's conduction edge, 27 two-electron levels of added O, and of N, F or Cl in an O's place, lay on average 0.60 eV higher in r²SCAN than in the RPA with G₀W₀'s edge, and 0.42 higher in HSE06 (20 and 14% of G₀W₀'s gap). DD-PBE0's and HISS's differed from the RPA's by 2 and 4% of it (root mean squares).", "lab_check": "No energy or level of this defect in an amorphous film was compared with a measurement, so those and their trends with composition are unchecked. In crystals, the enthalpies of making ZnCl₂, GaCl₃ and InCl₃ from their metals' oxides and Cl₂, with O₂ given off, were compared with measured ones, at 298 K and with r²SCAN's harmonic modes. HSE06's were 0.06 eV off for each Cl (a root mean square; 25% of these small enthalpies), within our bar of 0.2 eV, r²SCAN's 28%, DD-PBE0's 24% and HISS's 9%. HSE06's changes between metals were off by 12% of the measured changes, within our bar of 50%. None has dispersion, which would lower these open crystals, so errors may cancel there. HSE06's gap of amorphous InGaZnO₄ is 21% under measured ones, and DD-PBE0's and HISS's are 8 to 9% over.", "cell": {"atoms": "In24 Ga24 Zn24 O96", "side_Å": 12.85, "film's_density_g/cm³": 5.84}, "site": "cell 7, site 117 (InGaZn), an O that was chosen at random, apart from its cell's others", "that_O_in_the_perfect_film": {"its_metals_(and_how_many_O_each_has)": "Ga at 1.82 Å (4 O), Zn at 2.01 Å (4 O), In at 2.11 Å (5 O)", "Bader_charge_e": -1.3, "electron's_potential_energy_over_the_mean_at_O_eV": -0.24, "atoms_within_3.5_Å_of_it_xyz": "O 0.00 0.00 0.00; Ga -0.12 -0.08 1.82; Zn 1.79 -0.23 -0.87; In -0.86 1.76 -0.79; Zn -0.53 -2.51 -1.33; O 1.36 -2.13 -1.53; O 1.14 0.97 2.58; O -1.77 0.51 2.42; O -0.39 1.35 -2.73; O 0.25 -1.76 2.57; O 3.08 0.66 0.25; O -2.93 1.15 -0.45; O -1.66 -1.47 -2.50"}, "cell's_gap_eV": {"r²SCAN": 1.25, "HSE06": 2.35, "DD-PBE0": 3.3, "HISS": 3.25, "HSE06, relaxed": 2.42}, "calculated_static_permittivity_in_the_correction": 13.1, "charges": [{"charge": "+1", "starting_structures": "26", "it_is": "a chloride ion", "its_anions": [{"atom": "Cl", "its_metals_(and_how_many_O_each_has)": "Ga at 2.25 Å (3 O), Zn at 2.64 Å (4 O), Zn at 2.68 Å (4 O), In at 2.71 Å (5 O)", "Bader_charge_e": -0.65}], "from_the_chosen_site_Å": 0.3, "film's_change": {"furthest_move": "In by 0.53 Å", "move_over_0.5_Å": "1 In and 1 Zn", "bonds_made": "1 In–O"}, "atoms_within_3.5_Å_xyz": "Cl 0.00 0.00 0.00; Ga -0.01 0.12 2.24; Zn 2.46 -0.16 -0.93; Zn -0.27 -2.32 -1.31; In -0.91 2.35 -1.01; O 1.66 -1.94 -1.51; O -1.44 -1.28 -2.46; O -0.20 1.54 -2.72; O -2.80 1.40 -0.39; O -1.67 0.74 2.61; O 0.46 -1.58 2.75; O 1.25 1.30 2.70; O 3.23 0.91 0.39", "its_own_atoms'_wavenumbers_cm⁻¹": [302, 196, 131], "formation_energy_eV": {"r²SCAN": 1.57, "HSE06": 1.9, "DD-PBE0": 2.27, "HISS": 2.27, "HSE06, relaxed": 1.92}, "of_which_the_images'_correction_in_r²SCAN_eV": 0.09, "to_add_for_a_free_energy_eV": {"against": "1 bar of Cl₂ and 0.2 bar of O₂", "100 °C": -0.05}}, {"charge": "−1", "starting_structures": "48, of which 26 shared their charge with a band, or had no bond to hold it", "it_is": "a chloride ion, with two electrons trapped near it", "its_anions": [{"atom": "Cl", "its_metals_(and_how_many_O_each_has)": "Zn at 2.29 Å (3 O), Ga at 2.56 Å (5 O), Ga at 2.60 Å (3 O), In at 2.84 Å (5 O)", "Bader_charge_e": -0.69}], "trapped_electrons": {"of_the_highest_filled_level": "In with 3 O has 20% (and gains 0.68 e), Ga with 3 O has 15% (and gains 0.47 e)", "closest_of_those_metals": "In–Ga at 2.73 Å, against 3.28 in the perfect film"}, "from_the_chosen_site_Å": 2.04, "film's_change": {"furthest_move": "O by 1.01 Å", "move_over_0.5_Å": "1 O, 3 Zn and 1 In", "bonds_broken": "4 In–O and 2 Zn–O", "bonds_made": "3 Zn–O"}, "atoms_within_3.5_Å_xyz": "Cl 0.00 0.00 0.00; Zn 0.96 -0.65 -1.98; Ga 0.73 -1.79 1.68; Ga 1.20 1.67 1.59; In -2.17 0.85 -1.63; O 1.47 -0.08 2.47; O -0.49 0.16 -2.89; O -1.02 -1.25 2.46; O -0.52 -2.86 0.47; O -3.04 -0.09 0.06; In -2.35 -1.97 0.81; O -1.77 2.59 -0.48; O -0.41 2.24 2.38; O 2.83 -0.43 -1.74; O 2.26 -2.39 0.76; In 1.08 3.26 -0.62", "its_own_atoms'_wavenumbers_cm⁻¹": [271, 191, 186], "trapped_electrons'_Kohn–Sham_level_from_the_conduction_edge_eV": {"r²SCAN": -0.61, "HSE06": -1.28, "DD-PBE0": -2.14, "HISS": -1.85}, "formation_energy_eV": {"r²SCAN": 2.97, "HSE06": 2.9, "DD-PBE0": 2.51, "HISS": 2.83}, "of_which_the_images'_correction_in_r²SCAN_eV": 0.13, "to_add_for_a_free_energy_eV": {"against": "1 bar of Cl₂ and 0.2 bar of O₂", "100 °C": -0.04}}], "between_the_charges'_forms_in_r²SCAN_Å": {"+1 and −1": 1.8}, "levels_from_the_conduction_edge_eV": {"(+1/−1)": {"r²SCAN": 0.7, "HSE06": 0.5, "DD-PBE0": 0.12, "HISS": 0.28}}, "stablest_of_these_charges_at_the_conduction_edge,_before_any_hop": {"r²SCAN": "+1", "HSE06": "+1", "DD-PBE0": "+1", "HISS": "+1"}, "those_methods_agree_on_it": true, "formation_energy_of_this_site's_bare_vacancy,_before_any_settling_elsewhere,_by_charge_eV": {"+2": {"r²SCAN": 3.88, "HSE06": 3.91, "DD-PBE0": 4.72, "HISS": 4.74, "HSE06, relaxed": 3.99}, "0": {"r²SCAN": 3.69, "HSE06": 3.46, "DD-PBE0": 3.5, "HISS": 3.77, "HSE06, relaxed": 3.46}}, "energy_of_filling_it_from_½Cl₂,_with_electrons_at_the_conduction_edge_eV": {"from charge 0 to +1": {"r²SCAN": -2.13, "HSE06": -1.56, "DD-PBE0": -1.24, "HISS": -1.5, "HSE06, relaxed": -1.54}, "from charge +2 to +1": {"r²SCAN": -2.32, "HSE06": -2.02, "DD-PBE0": -2.45, "HISS": -2.46, "HSE06, relaxed": -2.07}}, "if_it_parts_into_that_vacancy_and_a_distant_ion": {"added_ions_compared_in_this_cell": 2, "formation_energy_of_the_lowest_at_−1_eV": {"r²SCAN": -0.96, "HSE06": -0.83, "DD-PBE0": -1.28, "HISS": -1.36, "HSE06, relaxed": -0.85}, "its_sum_with_the_neutral_vacancy's_eV": {"r²SCAN": 2.73, "HSE06": 2.63, "DD-PBE0": 2.22, "HISS": 2.41, "HSE06, relaxed": 2.61}, "that_sum_over_the_searched_form_at_−1_eV": {"r²SCAN": -0.24, "HSE06": -0.27, "DD-PBE0": -0.29, "HISS": -0.41}, "level_(+1/−1)_with_that_sum,_from_the_conduction_edge_eV": {"r²SCAN": 0.58, "HSE06": 0.37, "DD-PBE0": -0.02, "HISS": 0.07, "HSE06, relaxed": 0.35}}, "notes": ["At charge −1 the ion lies 2.0 Å from its site, so that form may be better seen as an added ion near a neutral vacancy.", "At charge −1, relaxing in HSE06 led to another structure, with a move of 0.7 Å, so that has no value.", "In r²SCAN, HSE06, DD-PBE0 and HISS it's a shallow donor here, unless the ion can leave its site behind, and this form at −1 is at most metastable."], "note_on_the_runs": "A run of rough relaxations has up to four, with the time of all and the steps of the longest.", "run_times": ["rough r²SCAN relaxations of a search, in our DFT code, 30 runs (168 atoms): 108 to 2,694 s each on 4 vCPUs (AMD EPYC, Intel Xeon).", "relaxations with a learned potential, and not DFT (168 atoms): 7 s on one shared H100.", "r²SCAN relaxation and single point, in our DFT code, 2 runs (168 atoms): 176 to 272 s each on 8 vCPUs (AMD EPYC).", "single points in HSE06, DD-PBE0, HISS, with the search for lower states, in our DFT code, 2 runs (168 atoms): 42 to 44 s each on one H100.", "HSE06 relaxation and single point, in our DFT code, 2 runs (168 atoms): 24 to 28 s each on one H100.", "r²SCAN force constants by finite differences, in our DFT code, 3 runs (168 atoms): 219 to 434 s each on 8 vCPUs (AMD EPYC, Intel Xeon).", "the molecule Cl₂ in each method, with its modes, in our DFT code (2 atoms): 143 s on 8 vCPUs (AMD EPYC).", "the molecule O₂ in each method, in our DFT code (2 atoms): 231 s on 8 vCPUs (AMD EPYC).", "rough r²SCAN relaxations of a search, in our DFT code (168 atoms): 43 s on 8 vCPUs (AMD EPYC).", "r²SCAN relaxation and single point, in our DFT code (168 atoms): 13 s on one H200.", "single points in HSE06, DD-PBE0, HISS, with the search for lower states, in our DFT code (168 atoms): 38 s on one H200.", "HSE06 relaxation and single point, in our DFT code (168 atoms): 26 s on one H200.", "single points in r²SCAN, HSE06, DD-PBE0, HISS, with the search for lower states, in our DFT code (168 atoms): 134 s on one H200.", "single points in HSE06, with the search for lower states, in our DFT code (168 atoms): 43 s on one H200."]}